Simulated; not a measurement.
{"reaction": "ZrH4 + H2O → ZrH3(OH) + H2", "what": "Exchange of H in zirconium tetrahydride with H2O, in the gas", "ligands": {"OH": "hydroxo"}, "about": "Each species is calculated as one uncharged molecule in vacuum, in its lowest form found, whatever its form in a real solid, liquid or vapour. Molecules are chosen to fill series, and some have never been made.", "series": ["Exchange of H in MH4 with H2O, in the gas", "Exchange of X in ZrX4 with H2O, in the gas", "Exchange of H in ZrH4 with a co-reactant, in the gas"], "method": {"program": "The DFT code, in Gaussian basis sets, with all electrons and scalar relativity (X2C).", "structures": "Shapes, conformers and spins were searched with the learned potential OrbMol-v2. The lowest few of each spin were then relaxed in PBE0-D3(BJ), which also gave the harmonic vibrations. That used x2c-TZVPPall on C and H, and the energies' basis on other atoms.", "energies": "Single points on those structures, each with a search for lower electronic states, in x2c-TZVPPall (quadruple zeta from K on) with added diffuse functions, and with no counterpoise correction. Open shells are unrestricted, and so is a singlet where that lowers it. Each species has the spin that is lowest in ωB97M-V, which is the main method. ωB97M(2) is a double hybrid.", "CCSD(T)": "On restricted Hartree–Fock orbitals, in x2c-TZVPPall, plus MP2's change on going to x2c-QZVPPall with added diffuse functions. Hf to Hg instead have cc-pwCVTZ-PP and cc-pwCVQZ-PP, with core potentials. The valence is correlated, with any shells just under it, and the rest is frozen. It isn't extrapolated to a complete basis.", "thermal_terms": "An ideal gas at 1 bar, of rigid rotors with PBE0-D3(BJ)'s unscaled harmonic vibrations. The entropy of modes under about 100 cm⁻¹ is damped by Grimme's formula. Only one conformer counts, so entropies and free energies of floppy molecules are rough. All the methods share these terms, and the spin–orbit shift.", "charges_and_bond_orders": "Intrinsic charges and spin populations come from the DFT code's own form of intrinsic atomic orbitals, and bond orders are Wiberg–Mayer indices in similar orbitals.", "spin_orbit_coupling": "Its shift is that of self-consistent two-component PBE0, in a triple-zeta basis with spin–orbit core potentials on heavy atoms. A light degenerate radical has its first-order lowering instead, and a free F, Cl or Br atom has its hydride's shift plus that lowering (an atom's from the DFT code's built-in PBE atom)."}, "check_against_measurements": "This reaction counts as unchecked, as the check had too few cases like it. On 30 measured exchange enthalpies (nearly all the mean, per ligand, of replacing all of a centre's halides, methyls or hydrides with HF or water), ωB97M-V is off by a mean of 5 kJ/mol (11%), and passes the marks that were set beforehand.", "check_of_the_search": "Of 139 random reactions that were searched again, with 2.5 times the effort and other random starts, 0 of 263 species and 2 of 32 saddles came out over 4 kJ/mol lower. The largest fall in a barrier was 41 kJ/mol (13%). The reaction enthalpies moved by a mean of 0.1 kJ/mol (0.04%). That leaves out 1 whose repeat hadn't ended.", "products_less_reactants": {"enthalpy_at_298_K_kJ_per_mol": {"ωB97M-V": -202.0, "PBE0-D3(BJ)": -196.2, "r²SCAN-D4": -208.8, "ωB97M(2)": -208.6, "CCSD(T)": -204.5}, "agreement": "The 5 values agree on its sign. They span 13 kJ/mol, or 6% of ωB97M-V's.", "its_parts_kJ_per_mol": {"ωB97M-V electronic energy": -193.0, "spin–orbit shift": 0.1, "PBE0-D3(BJ) zero-point energy": -11.2, "heating to 298 K": 2.2}, "PBE0-D3(BJ)_entropy_at_298_K_J_per_mol_K": -9, "ωB97M-V_Gibbs_energy_at_1_bar_kJ_per_mol": {"298 K": -199, "500 K": -198, "700 K": -199}, "D3(BJ)_dispersion's_part_of_PBE0's_value_kJ_per_mol": -1.3}, "barrier": {"path": "One step, in the reactant's spin, in which one molecule of the co-reactant binds to the centre, and passes a hydrogen to the leaving ligand's donor atom. No other mechanism was searched, and one may be faster. Any complex of the two reactants isn't calculated here. Where a Lewis acid meets a base such as NH3 or H2O, the barrier from their complex can be higher by 100 kJ/mol or more.", "search": "It's the lowest found in 16 tries with the learned potential OrbMol-v2, refined in PBE0-D3(BJ). It was followed downhill to both sides in PBE0-D3(BJ) too.", "check_against_measurements": "This kind of step is unchecked, as the check had no such case. A check on 9 measured activation energies (of β-hydride elimination from alkyls of B, Al and Ga, and of the decay of SiH4, Si2H6 and GeH4) missed its marks, as only 5 gave a saddle in PBE0. With ωB97M-V added for such saddles, 9 of the same cases give one, and ωB97M-V is off by a mean of 10 kJ/mol (6.3%), and most on Si2H6, whose saddle lies under its products. Its changes between like molecules are 83% off, and too few are clear for a verdict.", "notes": ["The saddle lies below the separate reactants, which first bind to each other."], "from_the_separate_reactants_to_the_saddle_without_tunnelling": {"enthalpy_at_298_K_kJ_per_mol": {"ωB97M-V": -53.8, "PBE0-D3(BJ)": -63.7, "r²SCAN-D4": -73.3, "ωB97M(2)": -56.0, "CCSD(T)": -52.7}, "agreement": "The 5 values agree on its sign. They span 21 kJ/mol, or 38% of ωB97M-V's.", "its_parts_kJ_per_mol": {"ωB97M-V electronic energy": -49.5, "spin–orbit shift": 0.1, "PBE0-D3(BJ) zero-point energy": 1.7, "heating to 298 K": -6.1}, "PBE0-D3(BJ)_entropy_at_298_K_J_per_mol_K": -120, "ωB97M-V_Gibbs_energy_at_1_bar_kJ_per_mol": {"298 K": -18, "500 K": 6, "700 K": 31}, "D3(BJ)_dispersion's_part_of_PBE0's_value_kJ_per_mol": -4.6}, "saddle_in_PBE0-D3(BJ)": {"imaginary_wavenumber_cm⁻¹": 1008, "breaking": [{"bond": "O–H", "length_Å": 1.16, "order": 0.44}, {"bond": "Zr–H", "length_Å": 1.983, "order": 0.48}], "forming": [{"bond": "H–H", "length_Å": 1.115, "order": 0.34}, {"bond": "Zr–O", "length_Å": 2.152, "order": 0.55}], "moving_hydrogen's_intrinsic_charge_e": 0.29, "centre's_intrinsic_charge_e": 1.26, "atoms_Å": "Zr 0.000 0.000 0.000; H 1.302 -1.152 -0.955; H 0.001 1.843 -0.122; H -1.125 -0.736 1.281; H -0.709 -0.124 -1.697; O 2.038 0.090 0.684; H 1.960 -0.620 -0.229; H 2.629 0.827 0.511"}}, "rates": {"method": "Transition-state theory for this one path, with no tunnelling or recrossing, for a free precursor molecule in 100 Pa of the co-reactant. It's capped where the step or its reverse would outrun the collisions of hard spheres 5 Å across. Where the two bind by over about 90 kJ/mol, most of the precursor can be held as their complex, and reacts more slowly than this. It's the forward rate alone, in the high-pressure limit, so a small molecule at a reactor's pressure can be far slower, and a surface far faster. The rates aren't checked against measurements, and an error of 10 kJ/mol changes one 8-fold at 300 °C. The methods share their entropies, whose error can be tenfold too, and isn't in the spread.", "200 °C": "In every method it's at the cap that the reactants' meeting sets, 10^7.0 per s, so the energies don't limit it.", "300 °C": "In every method it's at the cap that the reactants' meeting sets, 10^6.9 per s, so the energies don't limit it.", "400 °C": "In every method it's at the cap that the reactants' meeting sets, 10^6.9 per s, so the energies don't limit it."}, "species": [{"species": "ZrH4", "name": "zirconium tetrahydride", "formula": "H4Zr", "spin": "singlet", "starts_relaxed": {"by the learned potential": 16, "by DFT, until clearly higher": 3}, "in_PBE0-D3(BJ)": {"bonds_to_the_centre": [{"ligand": "H", "count": 4, "distances_Å": {"Zr–H": 1.843}, "bond_order": 0.91, "relaxed_force_constant_N_per_m": 167, "ligand's_intrinsic_charge_e": -0.32}], "angles_degrees": {"H–Zr–H": [109, 110]}, "centre's_charge_e": {"intrinsic": 1.27, "Bader": 2.18}, "dipole_moment_D": 0.0, "highest_filled_level_eV": -8.51, "orbital_gap_eV": 6.09, "zero_point_energy_kJ_per_mol": 57.4, "entropy_at_298_K_J_per_mol_K": 232, "strongest_harmonic_infrared_bands_[cm⁻¹,km/mol]": [[531, 657], [1674, 1699]], "atoms_Å": "Zr 0.000 0.000 0.000; H 1.346 -1.007 -0.757; H 0.553 1.752 0.150; H -0.395 -0.665 1.673; H -1.502 -0.082 -1.065"}}, {"species": "H2O", "name": "water", "formula": "H2O", "smiles": "O", "spin": "singlet"}, {"species": "ZrH3(OH)", "name": "trihydrido(hydroxo)zirconium", "formula": "H4OZr", "spin": "singlet", "starts_relaxed": {"by the learned potential": 24, "by DFT, until clearly higher": 3}, "in_PBE0-D3(BJ)": {"bonds_to_the_centre": [{"ligand": "H", "count": 3, "distances_Å": {"Zr–H": 1.858}, "bond_order": 0.87, "relaxed_force_constant_N_per_m": 159, "ligand's_intrinsic_charge_e": -0.35}, {"ligand": "OH", "count": 1, "distances_Å": {"Zr–O": 1.875}, "bond_order": 1.21, "relaxed_force_constant_N_per_m": 452, "ligand's_intrinsic_charge_e": -0.3}], "angles_degrees": {"H–Zr–H": [112], "H–Zr–O": [107]}, "centre's_charge_e": {"intrinsic": 1.34, "Bader": 2.31}, "dipole_moment_D": 1.81, "highest_filled_level_eV": -8.04, "orbital_gap_eV": 6.27, "zero_point_energy_kJ_per_mol": 76.5, "entropy_at_298_K_J_per_mol_K": 281, "strongest_harmonic_infrared_bands_[cm⁻¹,km/mol]": [[234, 230], [614, 189], [773, 311], [1649, 1160], [3996, 305]], "atoms_Å": "Zr 0.000 0.000 0.000; H -0.102 -1.692 -0.760; H -1.626 0.536 0.723; H 1.381 0.116 1.238; O 0.404 1.198 -1.384; H 0.610 1.802 -2.091"}}, {"species": "H2", "name": "hydrogen", "formula": "H2", "smiles": "[H][H]", "spin": "singlet"}], "run_times": ["search over shapes, conformers and spins, with the learned potential OrbMol-v2, 4 runs (2 to 6 atoms): 10 to 23 s each on 4 vCPUs (AMD EPYC).", "PBE0-D3(BJ) relaxations and vibrations, in the DFT code, 4 runs (2 to 6 atoms): 3 to 136 s each on 4 vCPUs (AMD EPYC).", "single points in four functionals, with PBE0's charges and bond orders, in the DFT code, 5 runs (2 to 8 atoms): 10 to 67 s each on 4 vCPUs (AMD EPYC).", "PBE0 single points without and with spin–orbit coupling, in the DFT code, 5 runs (2 to 8 atoms): 3 to 10 s each on 4 vCPUs (AMD EPYC).", "CCSD(T) in a triple-zeta basis, and MP2 in a quadruple-zeta one, in the DFT code, 3 runs (2 to 5 atoms): 3 to 13 s each on 4 vCPUs (AMD EPYC).", "CCSD(T) in a triple-zeta basis, and MP2 in a quadruple-zeta one, in the DFT code, 2 runs (6 to 8 atoms): 12 to 23 s each on 8 vCPUs (AMD EPYC).", "search for the saddle point, with the learned potential OrbMol-v2 (8 atoms): 89 s on 4 vCPUs (AMD EPYC).", "PBE0-D3(BJ) saddle search and vibrations, in the DFT code (8 atoms): 236 s on 4 vCPUs (AMD EPYC)."]}